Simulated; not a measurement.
{"formula": "MoRh3Zn2", "space_group": "P4/mmm", "property": "Bader charges", "method": {"name": "r²SCAN, with Bader's analysis of the density", "program": "our DFT code", "known_error": "In our tests on over 100 crystals, our DFT code's and VASP's mean charges of an element differed by 0.01 e in the median, and by about 0.3 e at most, in perchlorates, where our DFT code's match a calculation with all the electrons."}, "notes": ["Sites are numbered by element in the order of the structure's list, and are given only where an element's atoms differ by 0.05 e or more.", "A Bader charge is not an oxidation state: in a salt it's usually smaller, and in an alloy it also counts how the atoms share the space.", "Our own script averages the atoms' charges, and gives any maximum of the density on a bond between two like atoms of a non-metal or metalloid to those atoms.", "Electrons between the atoms, as in an electride, count as an atom's unless the density has a maximum there."], "values": {"mean_charges_e": {"Mo": 0.82, "Rh": -0.55, "Zn": 0.42}, "charges_of_unlike_sites_e": {"Rh1": -0.48, "Rh2": -0.59}, "mean_basin_volumes_Å3": {"Mo": 13.3, "Rh": 16.0, "Zn": 10.6}}, "structure": {"cell": {"a": 2.851, "c": 10.125}, "sites": [["Mo", "1a", 0, 0, 0], ["Rh", "1d", 0.5, 0.5, 0.5], ["Rh", "2h", 0.5, 0.5, 0.1767], ["Zn", "2g", 0, 0, 0.3422]], "relaxed_in": "r²SCAN", "starting_structure": "a calculated one from the Alexandria database"}, "ground_state": {"method": "r²SCAN", "program": "our DFT code", "energy_above_hull_meV_per_atom": 25, "magnetic_order": "none"}, "run_times": {"this_property": ["Our DFT code, r²SCAN single point with Bader charges (6 atoms, 1,152 k-points): 19 s on 4 vCPUs (AMD EPYC)."]}}